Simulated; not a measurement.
{"formula": "SrZrO3", "space_group": "P4/mbm", "property": "core-level binding energy in X-ray photoemission", "of": {"line": "Sr 3d5/2"}, "method": {"name": "HSE06 without the valence electrons' spin–orbit coupling, with a core electron taken out of one atom in a supercell of 40 atoms, and the valence electrons relaxed (ΔSCF)", "program": "dft", "known_error": "In our tests without moments, this calculation in HSE06 put 15 measured lines of elements past Ti too low by 0.4 to 2.8 eV, so only differences between one element's crystals should be set against measurements."}, "notes": ["The hole leaves the supercell charged. The DFT code adds 0.59 eV for its periodic images, with the electrons' permittivity of 4.2 to 4.3 that it gives in r²SCAN.", "Counted from the valence band's top, an energy tells as much of that top as of the atom's charge, and a spectrum that is counted from the Fermi level would lie higher.", "The energies are the calculation's own, with no measured line to set their scale. In the supercell, the DFT code's search for a lower state of the electrons was off. Satellites, vibrations and surfaces are left out.", "The remaining notes are on the crystal's structure and ground state.", "The gap in r²SCAN is typically 20 to 30% too narrow, by our tests."], "structure": {"cell": {"a": 5.775, "c": 4.185}, "sites": [["Sr", "2c", 0, 0.5, 0.5], ["Zr", "2a", 0, 0, 0], ["O", "2b", 0, 0, 0.5], ["O", "4g", 0.1941, 0.6941, 0]], "relaxed_in": "r²SCAN", "starting_structure": "a calculated one from the Open Quantum Materials Database"}, "values": {"binding_energy_from_the_valence_band_top_eV": 129.95, "counted_from": "the valence band's top"}, "ground_state": {"method": "r²SCAN", "program": "dft", "energy_above_hull_meV_per_atom": 17, "magnetic_order": "none"}, "notes_on_the_results": {"notes": ["The same calculation in plain r²SCAN gives 132.00 eV. Part of that difference is the core's own, and alike in all of the element's crystals.", "The remaining notes are on the crystal's structure and ground state.", "The crystal's relaxation began in space group Pmc2_1 with 10 atoms in the primitive cell, and ended within 0.03 Å of the higher symmetry of space group P4/mbm.", "The crystal lies 17 meV per atom above another structure of this formula, a measured one (COD 1528398) in space group Pnma."]}, "run_times": {"this_property": ["HSE06 single point (10 atoms, 32 k-points): 17 s on 16 vCPUs (Intel Xeon).", "r²SCAN DFPT permittivity and Born charges with their ground state (10 atoms, 72 k-points, further k-points of its own for the field's response): 21 s on 16 vCPUs (Intel Xeon).", "pydefect, image-charge correction: 1 s on 4 vCPUs (Intel Xeon).", "HSE06 ΔSCF core-level binding energy from a ground state and a spin-polarised core-hole run (40 atoms, 2×2×2 k-mesh): 7.3 min on 16 vCPUs (Intel Xeon).", "r²SCAN single point (10 atoms, 32 k-points): 9 s on 4 vCPUs (Intel Xeon).", "r²SCAN ΔSCF core-level binding energy from a ground state and a spin-polarised core-hole run (40 atoms, 2×2×2 k-mesh): 26 s on 16 vCPUs (Intel Xeon).", "Together these used 2.2 vCPU-hours."]}}